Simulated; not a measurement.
{"formula": "VIr3Al2", "space_group": "P4/mmm", "property": "magnetic ground state among collinear orders", "method": {"name": "r²SCAN", "program": "dft", "known_error": "On metals of V to Ni other than oxides and halides in our tests, it told rightly whether a magnet has a net moment or is an antiferromagnet in 82 of 96, made strong magnets' net moments 14% too large on average, and gave moments to 13 of 22 that have no magnetic order. Its competing phases and elements may have used any of our builds. Put on one zero, their energies agreed within 0.13 meV per atom in nine of ten, but about one magnetic run in fifty ended in another state."}, "notes": ["The moments are spins alone, and a site's is that within a sphere whose radius is about 0.4 of its atom's shortest bond.", "The values with spin–orbit coupling rest on a further run, with no atom moved and the spins started along c. All the others leave it out.", "Plain r²SCAN's moments in the antiferromagnetic metals that we tested were about right where the measured ones are large, but 1 to 2 μB too high where those are about 2 μB or less. Plain r²SCAN also gives moments, small or large, to many metals that have no magnetic order."], "caution": "Some of these results are doubtful; see the notes after them.", "values": {"magnetic_order": "antiferromagnetic", "kind_of_order_is_decided_in_this_method": true, "net_moment_μB_per_formula_unit": 0.0, "site_moments_μB": {"V": [0.85, -0.85]}, "with_spin_orbit": {"sizes_of_spin_moments_μB": {"V": 0.85}}, "without_it_on_the_same_k_points": {"sizes_of_spin_moments_μB": {"V": 0.85}}, "list_of_orders": [{"order": "the ground state's order (spins opposed in half of the V–V pairs at 2.88 Å and all at 9.81 Å)", "energy_meV_per_magnetic_atom": -16.2}, {"order": "spins opposed in half of the V–V pairs at 2.88 Å and none at 9.81 Å", "energy_meV_per_magnetic_atom": -15.9}, {"order": "spins opposed in half of the V–V pairs at 2.88 Å and half at 9.81 Å", "energy_meV_per_magnetic_atom": -11.3}, {"order": "spins opposed in none of the V–V pairs at 2.88 Å and all at 9.81 Å", "energy_meV_per_magnetic_atom": -1.7}, {"order": "parallel spins", "energy_meV_per_magnetic_atom": 0}]}, "structure": {"cell": {"a": 2.881, "c": 9.807}, "sites": [["V", "1a", 0, 0, 0], ["Ir", "1d", 0.5, 0.5, 0.5], ["Ir", "2h", 0.5, 0.5, 0.1783], ["Al", "2g", 0, 0, 0.3391]], "relaxed_in": "r²SCAN", "starting_structure": "a calculated one from the Alexandria database"}, "ground_state": {"method": "r²SCAN", "program": "dft", "energy_above_hull_meV_per_atom": 16}, "notes_on_the_results": {"notes": ["By their coarse meshes of k-points, the list's energies can be several meV off.", "Spins are opposed in half of the V–V pairs at 2.88 Å and in half at 4.07 Å. The spins form (112) layers 1.9 Å apart, two up and two down.", "This is the lowest state found from 11 collinear starts. The list's distances and energies, per V, are from rougher runs with fewer k-points, on the structure relaxed from parallel spins. With the two compared states relaxed and with the full k-points, this state lies 21 meV per V below parallel spins. The list leaves out further states, from +0.3 up.", "In its magnetic order, a distortion shifts atoms by up to 0.04 Å, which is averaged out in the structure that is given."]}}